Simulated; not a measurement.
{"formula": "Cd3O2S", "space_group": "Cc", "property": "orbital make-up of the electronic states", "method": {"name": "r²SCAN, with Löwdin's projections of the states", "program": "our DFT code", "known_error": "In our tests on 61 crystals, our DFT code and VASP agreed within 0.05 eV on a centre and 1 point on a share nine times in ten, but another choice of orbitals often changes a share by 10 to 60% of itself, and typically moves a centre by 0.1 eV, or by 0.3 for an early metal's d and 0.7 for a metal's p."}, "notes": ["Our DFT code projects the states on free atoms' orbitals, made orthogonal by Löwdin's method, and our own script averages over energy, so counts and shares are approximate.", "A shell's centre is the mean energy of the middle 80% of its filled states, over all its element's atoms, and its marks are the means around their 10% and 90% points. Its count includes its share of the bonds, so a formally empty shell has one too.", "What a shell has below the lowest energy that is counted, as in the 2s bands of N, O and F, is left out, so its count can be short.", "In our tests against measurement (in arXiv:1505.05245 and arXiv:2007.11150), r²SCAN put the d states of Zn and Cd 1.6 to 3.2 eV too high.", "Energies are from the valence-band top, and states are counted down to −12 eV, or −17 for Cd 4d. A shell may have gaps between its marks, so its centre is a mean and needn't be a level. Weight in a distant band can pull a mark far out, and the centre too.", "The shares of the highest filled and the lowest empty state are means over any states that are degenerate with them. Those within 0.3 eV can differ, since a flatter band nearby can outweigh that state.", "The remaining notes are on the crystal's structure and ground state.", "The gap of an oxide of Zn, Cd, In or tetravalent Sn in r²SCAN is often half the real one."], "caution": "Some of these results are doubtful; see the notes after them.", "structure": {"cell": {"a": 6.493, "b": 11.371, "c": 6.449, "beta": 108.76}, "sites": [["Cd", "4a", 0, 0.0804, 0], ["Cd", "4a", 0.0561, 0.2263, 0.5059], ["Cd", "4a", 0.0568, 0.3956, 0.0427], ["O", "4a", 0.4116, 0.2587, 0.6427], ["O", "4a", 0.4101, 0.4185, 0.1387], ["S", "4a", 0.4112, 0.0903, 0.1324]], "relaxed_in": "r²SCAN", "starting_structure": "a calculated one from the Alexandria database"}, "values": {"filled_shells": {"Cd 4d": {"electrons_per_atom": 9.9, "centre_eV": -7.0, "lower_mark_eV": -7.5, "upper_mark_eV": -5.8}, "O 2p": {"electrons_per_atom": 5.3, "centre_eV": -2.14, "lower_mark_eV": -5.5, "upper_mark_eV": -0.7}, "S 3p": {"electrons_per_atom": 5.2, "centre_eV": -1.74, "lower_mark_eV": -4.8, "upper_mark_eV": -0.4}}, "shares_within_0.3_eV_of_the_valence_band_top_percent": {"S 3p": 49, "O 2p": 40, "Cd 4d": 9, "the rest": 2}, "shares_within_0.3_eV_of_the_conduction_band_bottom_percent": {"O 2p": 8, "S 3p": 6, "Cd 4d": 1, "the rest": 85}, "shares_of_the_highest_filled_state_percent": {"S 3p": 48, "O 2p": 41, "Cd 4d": 9, "the rest": 1}, "shares_of_the_lowest_empty_state_percent": {"the rest": 99}}, "ground_state": {"method": "r²SCAN", "program": "our DFT code", "energy_above_hull_meV_per_atom": 88, "magnetic_order": "none"}, "notes_on_the_results": {"notes": ["At the conduction-band bottom the band is so light that few k-points lie near it, so the shares within 0.3 eV of it may be off by 10 points.", "The rest of the states lies in shells that aren't named, such as most elements' outer s, or in no orbital, as between the atoms. At the conduction-band bottom it is so large that the named shells are a poor description. Most metals' empty p shells aren't projected on, so their neighbours' counts and shares take in part of that weight."]}, "run_times": {"this_property": ["Our DFT code, r²SCAN single point with density of states (12 atoms, 180 k-points, 900-point k-mesh for the density of states): 72 s on 16 vCPUs (Intel Xeon)."]}}